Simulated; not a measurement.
{"step": "SiBr* + H* → HBr* + Si*", "face": "Mo(321)", "about": "Part of a network of reactions for the thermal atomic layer deposition of Mo on itself. The slab was cut from the crystal at rev-vdW-DF2's lattice (a = 3.149 Å), and is 8.2 Å thick, with its lowest 45% of atoms held. It has narrow (110) terraces, between close-packed steps. In rev-vdW-DF2's tests of this slab with Cl, CO and an adatom, a finer k-mesh than the energies' moved an energy of adsorption by up to 0.02 eV (0.9%), a wider cell (where the site was the same) by 0.010 eV (0.5%), and more held layers by 0.007 eV (0.4%), where the percentages are of those energies' mean size.", "method": "Plane-wave PAW DFT in our DFT code. rev-vdW-DF2 made the structures and vibrations, from starts that learned potentials proposed, and r²SCAN+rVV10, optB88-vdW and RPBE are single points on those structures. optB88-vdW is close kin to rev-vdW-DF2, so their agreement shows little, and RPBE has no dispersion, so it binds large fragments too weakly. A star marks what is adsorbed. Each fragment is alone in its cell on a clean face, where a film that grows is crowded and rough. Energies are electronic, with no zero-point energy unless they say so. The slab is Mo66, with its lowest 30 atoms held, in a cell of 1.11 nm² by 27.5 Å, with a dipole correction. Its k-mesh is 2×2 shifted for structures and 3×3 for energies, which are extrapolated from a Gaussian smearing of 0.2 eV. Each energy had a search for lower electronic states. rev-vdW-DF2's also tested for a magnet, and the other methods have spin only where it found one. Wavenumbers are with the slab held still, so by the reduced mass the stretch of a bond to one of its atoms is too low, by up to about half where that atom is much the lighter. Reactants and products are each at their lowest found, and apart, from runs that aren't among those timed here. Atoms count as bonded within 1.22 times the sum of their covalent radii plus 0.1 Å, and hollows of different stacking aren't told apart.", "search": "The learned potential PET-MAD began 36 scans and 80 guesses with the bonds half made, and refined the lowest. DFT tried 1 of the lowest paths, and a lower one may exist. Moves between sites and conformers are taken to be faster than the step. One calculator jumped between all these structures, which is the likely cause of any warning on its trajectory's energy.", "known_errors": ["Against 15 barriers of small molecules on Ru, Rh, Ir and NiAl, derived from measurements (three are those of functionals that match molecular beams, one of them RPBE), the mean absolute error was 0.41 eV (46% of the mean size) in rev-vdW-DF2, 0.50 (55%) in r²SCAN+rVV10, 0.35 (39%) in optB88-vdW and 0.16 (18%) in RPBE. On average rev-vdW-DF2 put the 7 from the gas 0.56 eV (77%) too low, the 5 splittings on the surface 0.29 eV (31%) too low and the 3 recombinations 0.28 eV (22%) too high. In rev-vdW-DF2, 29 differences between them of over 0.2 eV (0.87 on average) were 58% off, and 86% had the right sign. So rev-vdW-DF2 missed our pass mark (0.2 eV and 25%, with differences under 50% off and 85% right in sign). RPBE met it. Trends between faces are barely tested. No measured case had a halogen, a precursor or a large ligand, or was on Mo or a silicide.", "A random 162 steps were searched again on PET-MAD alone, about three times as hard and from another seed. In rev-vdW-DF2 its top was over 0.1 eV lower (about 14% of a typical barrier) in 24, and that much higher in 11. Only 10 of the lower ones were converged saddles that lead to the products, and those were at most 0.5 eV lower.", "As a test of the program alone, VASP made r²SCAN+rVV10 single points on the same structures for 1099 steps of smaller fragments without spin. Its barriers differed from our DFT code's by a mean 0.004 eV (0.6% of their mean size), and by at most 0.03."], "outcome": "On the lowest proposed path DFT couldn't converge this step's saddle, so the barrier is only an estimate, which may be too high or too low. The top is no stationary point: DFT relaxed it with its reacting coordinates held where PET-MAD's path was highest, and with springs on any other bond within the adsorbate that was about to part. Its distances from the slab were held too, as a first relaxation slid away from that point or was otherwise unsound. ", "reaction_energy_eV": {"rev-vdW-DF2": 0.54, "r²SCAN+rVV10": 0.62, "optB88-vdW": 0.63, "RPBE": 0.84, "range": "0.30 eV, 46% of their mean size (0.09 eV without RPBE)", "signs": "agree"}, "in_rev-vdW-DF2": {"apart": {"SiBr*": "Si to 4 Mo", "H*": "H to 2 Mo", "HBr*": "Br to 2 Mo", "Si*": "Si to 6 Mo"}, "at_the_top": {"bonds_to_the_slab_Å": {"Si1–Mo(s)": [2.43, 2.43, 2.75, 2.81]}, "own_bonds_Å": {"Br2–H3": 1.42}, "bader_charge_e": -0.36, "bader_charges_e": {"Si1": -0.32, "Br2": -0.14, "H3": 0.1}, "work_function_eV": {"clean": 4.45, "with_it": 5.03}, "d_band_centre_of_the_bonded_atoms_when_clean_eV": -0.18, "largest_move_of_a_slab_atom_Å": 0.12, "wavenumbers_cm-1": "265i 255i 10 10 12 124 256 326 2532", "structure_Å": "Si1 0.00 0.00 1.35; Br2 -1.16 0.20 5.51; H3 -0.77 0.11 4.15; Mo(s) -1.23 0.14 -0.73; Mo(s) 0.81 -1.70 -0.65; Mo(s) -0.20 2.48 0.04; Mo(s) 1.92 0.68 0.03"}}, "run_times": ["a search for a fragment's poses with the learned potential PET-MAD (68 atoms): 122 s on 16 vCPUs (AMD EPYC).", "a search for a step's saddles with the learned potential PET-MAD (69 atoms): 1,226 s on 16 vCPUs (AMD EPYC).", "rev-vdW-DF2 search for a saddle and its ends in our DFT code, with the learned potential PET-MAD choosing the steps (69 atoms): 878 s on 16 vCPUs (AMD EPYC).", "rev-vdW-DF2 relaxation of a slab in our DFT code (66 atoms): 29 s on 16 vCPUs (AMD EPYC).", "rev-vdW-DF2 single point on a slab in our DFT code, with a search for lower electronic states, 3 runs (66 to 69 atoms): 27 to 326 s each on 16 vCPUs (AMD EPYC).", "r²SCAN+rVV10 single point on a slab in our DFT code, with a search for lower electronic states, 2 runs (66 to 69 atoms): 185 to 234 s each on 16 vCPUs (AMD EPYC, Intel Xeon).", "optB88-vdW single point on a slab in our DFT code, with a search for lower electronic states, 2 runs (66 to 69 atoms): 40 to 176 s each on 16 vCPUs (AMD EPYC, Intel Xeon).", "RPBE single point on a slab in our DFT code, with a search for lower electronic states, 2 runs (66 to 69 atoms): 35 to 41 s each on 16 vCPUs (AMD EPYC).", "rev-vdW-DF2 relaxation of a held top in our DFT code, with the learned potential PET-MAD choosing the steps (69 atoms): 155 s on 16 vCPUs (AMD EPYC).", "rev-vdW-DF2 force constants of an adsorbate by finite differences in our DFT code (69 atoms): 207 s on 16 vCPUs (AMD EPYC)."]}